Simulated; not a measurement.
{"formula": "PdPtGe", "space_group": "P6_3mc", "property": "relaxed structure and formation energy", "method": {"name": "r²SCAN", "program": "our DFT code", "known_error": "On alloys and other crystals with few anions or none in our tests, it missed measured formation enthalpies by 0.05 eV per atom and volumes by 1.5% on average. Its competing phases and elements may have used any of our builds. Put on one zero, their energies agreed within 0.13 meV per atom in nine of ten, but about one magnetic run in fifty ended in another state."}, "notes": ["A learned potential took the relaxation's first steps, and DFT finished it. No distortion of lower symmetry was looked for, except any that an order of spins or orbitals brings, so the crystal may be unstable against one.", "The values with spin–orbit coupling rest on a further run, with no atom moved. All the others leave it out. In our tests on six compounds, our DFT code and VASP differed by 0.01 eV per atom on average in the coupling's effect on the formation energy.", "The hull is built from a list of measured and predicted phases of these elements, in the same method. Most of those were relaxed by a learned potential and then loosely by DFT, which in a few left the potential's cell as it was.", "In our tests the cohesive energies of 22 transition metals missed by 0.4 eV per atom on average, and a compound carries its elements' errors in proportion.", "The states at the Fermi level are averaged over about 0.1 eV.", "The formation energy is relative to fcc Pd (ferromagnetic in r²SCAN, unlike the real metal; the moments lower that metal by about 10 meV per Pd atom), fcc Pt and diamond Ge."], "values": {"formation_energy_eV_per_atom": -0.474, "energy_above_hull_meV_per_atom": 23, "cohesive_energy_eV_per_atom": 5.03, "band_gap_eV": 0.0, "states_at_fermi_level_per_eV_per_atom": 0.32, "unenhanced_sommerfeld_coefficient_mJ_per_K2_per_mol_of_atoms": 0.75, "density_g_per_cm3": 12.95, "volume_Å3_per_atom": 15.99, "magnetic_order": "none", "formation_energy_with_spin_orbit_eV_per_atom": -0.45, "band_gap_with_spin_orbit_eV": 0.0, "states_at_fermi_level_with_spin_orbit_per_eV_per_atom": 0.32, "dimensions_of_bonding": 3, "is_polar": true, "nearest_neighbours_Å": {"Pt–Ge": 2.48, "Pd–Ge": 2.55}, "neighbours": {"Pd": "3 Ge at 2.55 Å and 6 Pt (3 at 2.84 and 3 at 2.93 Å)", "Pt": "4 Ge (3 at 2.48 and 1 at 2.54 Å) and 6 Pd (3 at 2.84 and 3 at 2.93 Å)", "Ge": "4 Pt (3 at 2.48 and 1 at 2.54 Å) and 3 Pd at 2.55 Å"}, "shortest_distances_of_other_pairs_Å": {"Pd–Pd": 3.32}, "lowest_mixture_of_other_formulas": [{"formula": "Pd2Ge", "space_group": "P-62m", "share_of_atoms": 0.5, "formation_energy_eV_per_atom": -0.522, "structure_is_from": "the Materials Project"}, {"formula": "Pt2Ge", "space_group": "I4/mmm", "share_of_atoms": 0.5, "formation_energy_eV_per_atom": -0.428, "structure_is_by_analogy": true}], "energy_above_that_mixture_meV_per_atom": 0}, "structure": {"cell": {"a": 4.087, "c": 6.634}, "sites": [["Pd", "2a", 0, 0, 0], ["Pt", "2b", "1/3", "2/3", 0.2381], ["Ge", "2b", "1/3", "2/3", 0.8554]], "relaxed_in": "r²SCAN", "before_relaxation": {"source": "a calculated one from the Alexandria database", "space_group": "P6_3mc", "cell": {"a": 4.152, "c": 6.558}, "sites": [["Pd", "2a", 0, 0, 0], ["Pt", "2b", "1/3", "2/3", 0.2398], ["Ge", "2b", "1/3", "2/3", 0.8501]]}}, "notes_on_the_results": {"notes": ["The crystal lies 23 meV per atom above another structure of this formula, one from Alexandria in space group P-62m. That structure has a formation energy of −0.497 eV per atom and 15.3 Å³ per atom, and is listed with 9 atoms in its primitive cell. On its own mesh of k-points, that structure's gap is zero in r²SCAN.", "No lower state came from starting with parallel spins."]}, "run_times": {"relaxation_and_ground_state": ["The learned potential PET-MAD, first guess at the structure, which DFT may not use (6 atoms): 13 s on 4 vCPUs (AMD EPYC).", "Our DFT code, r²SCAN single point, 5 runs (6 atoms): from 7 s (486 k-points, light settings) to 21 s (486 k-points, spin-polarised, light settings) on 4 vCPUs, summing to 63 s.", "Our DFT code, r²SCAN relaxation (6 atoms, 486 k-points, 6 steps): 15 s on 4 vCPUs (AMD EPYC).", "Our DFT code, r²SCAN relaxation (6 atoms, 1,152 k-points, 4 steps): 7 s on 16 vCPUs (AMD EPYC).", "Our DFT code, r²SCAN single point with band energies (6 atoms, 600 k-points, bands at 188 k-points): 20 s on 4 vCPUs (AMD EPYC).", "Our DFT code, r²SCAN single point with density of states (6 atoms, 245 k-points, 1,960-point k-mesh for the density of states): 10 s on 4 vCPUs (AMD EPYC).", "Our DFT code, r²SCAN+SOC single point with density of states (6 atoms, 245 k-points, 1,960-point k-mesh for the density of states): 13 s on 16 vCPUs (AMD EPYC).", "Together these used 13 vCPU-minutes."]}}